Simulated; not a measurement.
{"property": "core-level binding energies and their shifts (XPS)", "surface": "Ir(111), with a quarter layer of O in fcc hollows (2×2)", "species": "HBr (hydrogen bromide), after a reaction on the surface. It is split into Br (bonded to the surface's Ir) and H (bonded to the surface's O). Within the adsorbate 1 Br–H bond opened. Within the slab 1 Ir–O bond opened.", "structure_from": "r²SCAN+rVV10 in our DFT code relaxed it, after a search with a learned potential. That search was for the whole adsorbate and met this product on the way, so other products may lie lower, and the barrier to it wasn't calculated. In that functional it lies at -1.44 eV from the clean slab and the free adsorbate.", "series": ["Core levels of the products of the adsorption of the hydrides of Ge, As, Se and Br on Ir(111), with a quarter layer of O in fcc hollows (2×2), changing the element", "Core levels of the products of the adsorption of the hydrogen halides on Ir(111), with a quarter layer of O in fcc hollows (2×2), changing the halogen", "Core levels of the products of the adsorption of HBr on metals with adsorbed O, changing the metal, with its usual cover of O"], "slab": "The slab was cut from the bulk crystal, with 4 atomic layers. The lowest 2 are held at the bulk's places. Here its cell has 64 Ir, 4 O, Br and H in all, on 1.02 nm², which makes 0.98 of the added species per nm².", "definition": "A binding energy is the energy that takes one electron out of that atom's core shell, with the other electrons relaxed and the nuclei held, as in the main line of an X-ray photoelectron spectrum (XPS). It counts from the Fermi level. For a shift from a gas, the clean face's work function is added. A shift is this line less the other, so that a positive one is a higher binding energy. Its initial-state part is the change in the depth of the shell's Kohn–Sham level without a hole, and its final-state part is the rest, which is negative where the hole is better screened. Satellites, multiplets and vibrations are left out.", "method": "Plane-wave PAW DFT in VASP 6.6.1, in r²SCAN, RPBE and PBEsol, all on that one structure, with a cutoff of 450 eV, real-space projectors, Gaussian smearing of 0.15 eV, a shifted 3×3 mesh, and the Coulomb kernel cut off across the vacuum. The PAW files are Ir, O, Br_GW and H. Each energy is the difference of two self-consistent total energies, with and without the hole (ΔSCF). The hole is spherical and has no spin, and the rest of the core is frozen. The runs have no spin. The electron goes to the Fermi level. Our own classical correction, for a charge and its mirror image with the calculated dipole, takes out the repulsion of the hole's periodic images. Charges are Bader's, from critic2, and count the hole's own. They're only a rough guide to a shift, since a hole makes its atom's basin swell, and the border between two atoms of one element moves easily. So a species' gain of Bader electrons overstates what the hole draws from the slab, most of all where its atom is bonded to the surface. A bond here is a distance within about 0.4 Å of the sum of two covalent radii.", "scale": "The calculation gives only differences, so each functional is made to match one measured line of each element, which no shift depends on: Br 3d5/2 at 77.36 eV in HBr gas (as given by Beach, 1985); Ir 4f7/2 at 60.8 eV from the Fermi level in iridium (as given by the X-Ray Data Booklet); O 1s at 539.9 eV in H2O gas (as given by Ozaki et al., 2016).", "known_errors": "Our lab check was on faces of metals, clean and with atoms or small molecules. r²SCAN missed 19 measured shifts of the substrate's own top atoms by 0.07 eV on average, or 20% of their mean size (RPBE by 0.06 eV and PBEsol by 0.06 eV), and by 0.1 at most, and had the right sign in 15 of the 15 of 0.2 eV or more. It missed 34 binding energies by 0.20 eV on average, or 0.05% (RPBE by 0.26 eV and PBEsol by 0.27 eV), and by 0.7 at most. In a change of those from one species or surface to another it missed by 0.29 eV, or 23% of the changes' mean size. That met our own marks. On the molecules by which we chose the PAW files, r²SCAN's shifts differed on average from those of all-electron PySCF, whose whole core relaxes, by 0.08 eV for Br (3%; 4 molecules; 0.01 eV in the final-state part alone) and 0.03 eV for O (2%; 8 molecules; 0.05 eV in the final-state part alone). No all-electron calculation has tested the frozen core of Ir. In tests on Al, Cu or Ru, a line moved by 0.02 eV on average and 0.07 at most with the holes twice as far apart, at the same coverage (6 holes, in PBEsol); by 0.01 eV on average and 0.02 at most with a finer k-mesh (6 holes, in PBEsol); by 0.04 eV on average and 0.14 at most with a cutoff of 600 eV and exact projectors (6 holes, in r²SCAN). At the top of a tall species the holes' distance moved one by 0.11 eV. No thicker slab of a metal was tested. No shift of a surface species from a free molecule was checked against measurements, and such a one also has the error of the face's vacuum level. The lines are for this coverage, and include the field of the species in the other cells. In three PBEsol tests outside metals, a quarter of the coverage moved a line by 0.14 to 0.37 eV, or 14 to 27% of the species' change to the vacuum level. A line also depends on its structure: bonds 0.02 Å shorter moved one molecule's Hf 4f by 0.22 eV.", "substrate": {"about": "Its own lines are of a hole in a supercell of 64 atoms of the bulk crystal, at the slab's calculated lattice. The scales' crystals have lattices of their own, so even a pure metal's line can differ a little from the one that sets its scale.", "binding_energy_eV": {"Ir 4f7/2": {"r²SCAN": 60.81, "RPBE": 60.81, "PBEsol": 60.81}}, "clean_face's_work_function_eV": {"r²SCAN": 5.71, "RPBE": 5.47, "PBEsol": 5.73}, "work_function_with_the_species_in_r²SCAN_eV": 5.46}, "lines": [{"line": "Br 3d5/2", "atom": "Br1", "which_is": "Br, bonded to 2 Ir of the surface", "atoms_like_it_with_itself": 1, "bond_lengths_ang": {"surface Ir": [2.57, 2.63]}, "hydrogen_bonds": ["accepted from O, 2.43 Å from the H"], "height_over_the_clean_face's_outermost_heavy_atom_ang": 0.9, "binding_energy_eV": {"r²SCAN": 68.69, "RPBE": 68.83, "PBEsol": 68.84}, "shifts": [{"from": "free HBr's Br bonded to H", "eV": {"r²SCAN": -2.96, "RPBE": -3.06, "PBEsol": -2.79}, "initial-state_part_in_r²SCAN_eV": 1.3, "final-state_part_in_r²SCAN_eV": -4.26}], "in_r²SCAN": {"bader_charge_without_and_with_the_hole_e": [-0.26, 0.09], "species'_gain_of_bader_electrons_with_the_hole": 0.65, "correction_for_the_hole's_images_already_included_eV": -0.01}}, {"line": "Ir 4f7/2", "atom": "Ir2", "which_is": "surface Ir bonded to 9 Ir, and to Br of the species", "atoms_like_it_with_itself": 2, "bond_lengths_ang": {"Ir": "2.68 to 2.80", "species Br": [2.57]}, "height_over_the_clean_face's_outermost_heavy_atom_ang": -1.2, "binding_energy_eV": {"r²SCAN": 60.32, "RPBE": 60.33, "PBEsol": 60.34}, "shifts": [{"from": "the substrate's own line", "eV": {"r²SCAN": -0.49, "RPBE": -0.48, "PBEsol": -0.47}, "initial-state_part_in_r²SCAN_eV": -0.5, "final-state_part_in_r²SCAN_eV": 0.01}], "in_r²SCAN": {"bader_charge_without_and_with_the_hole_e": [0.02, -0.14], "range_of_the_like_atoms'_initial-state_shifts_from_this_one_eV": [0.0, 0.19], "correction_for_the_hole's_images_already_included_eV": 0.0}}, {"line": "O 1s", "atom": "O3", "which_is": "surface O bonded to H and 2 Ir", "atoms_like_it_with_itself": 1, "bond_lengths_ang": {"H": [0.97], "Ir": [2.12, 2.16]}, "hydrogen_bonds": ["donated to Br, 2.43 Å from the H"], "height_over_the_clean_face's_outermost_heavy_atom_ang": 0.4, "binding_energy_eV": {"r²SCAN": 530.46, "RPBE": 530.55, "PBEsol": 530.67}, "in_r²SCAN": {"bader_charge_without_and_with_the_hole_e": [-1.04, -0.79], "correction_for_the_hole's_images_already_included_eV": -0.01}}], "agreement_of_the_functionals": {"shifts_whose_sign_they_agree_on": 2, "shifts_whose_sign_they_disagree_on": 0, "their_mean_span": "0.15 eV, or 9% of the shifts' mean size"}, "clean_face's_top_atoms'_binding_energies_in_r²SCAN_eV": ["O bonded to 3 Ir, 0.0 Å deep: 530.22", "Ir bonded to O and 9 Ir, 1.2 Å deep: 60.71", "Ir bonded to 9 Ir, 1.3 Å deep: 60.08", "Ir bonded to 12 Ir, 3.4 Å deep: 60.88"], "structure": {"about": "In Å, with z along the outward normal. The atoms with lines are numbered, and the rest of the species and the slab's nearest atoms follow.", "cell_ang": [[10.844, 0.0, 0.0], [-5.422, 9.391, 0.0], [0.0, 0.0, 19.0]], "atoms": ["Br1 0.00 0.00 0.00", "Ir2 1.33 0.35 -2.18", "O3 -1.39 2.85 -0.51", "H -1.35 2.02 -0.01", "Ir -2.71 2.70 -2.17", "Ir -0.03 2.76 -2.19", "Ir -1.38 0.28 -2.22", "Ir 2.69 1.10 -4.36", "Ir 0.00 1.12 -4.38", "Ir 2.64 2.71 -2.14", "Ir 1.35 -1.23 -4.39", "Ir 2.76 -1.98 -2.15", "Ir 4.06 0.27 -2.14", "Ir -0.05 -2.08 -2.19", "Ir -1.36 5.06 -2.26", "O 1.39 -2.82 -0.92", "O 4.06 1.90 -0.93"]}, "run_times": ["the ground state of a slab in VASP, in PBEsol and then RPBE and then r²SCAN (70 atoms): 2,154 s on 16 vCPUs (AMD EPYC).", "a core hole of a slab in VASP, in PBEsol and then RPBE and then r²SCAN, 3 runs (70 atoms): 1,443 to 2,790 s each on 16 vCPUs (AMD EPYC, Intel Xeon)."]}